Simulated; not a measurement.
{"formula": "Cs2NaScCl6", "space_group": "Fm-3m", "property": "effective masses", "method": {"name": "r²SCAN+rVV10 without spin–orbit coupling or phonons, as the bare bands' conductivity masses, averaged over each edge's carriers at 300 K", "program": "The DFT code and BoltzTraP2 26.3.1"}, "notes": ["The distance to the next band is the least at one k-point, among the states within 0.1 eV of the edge.", "Spin–orbit coupling splits a degenerate valence top, and in our tests on nine cubic crystals made the holes' density-of-states mass 1.8 times lighter.", "The remaining notes are on the crystal's structure and ground state.", "The gap of a halide in r²SCAN+rVV10 is typically 25 to 35% too narrow, by our tests."], "caution": "Some of these results are doubtful; see the notes after them.", "structure": {"cell": {"a": 10.406}, "sites": [["Cs", "8c", 0.25, 0.25, 0.25], ["Na", "4a", 0, 0, 0], ["Sc", "4b", 0.5, 0.5, 0.5], ["Cl", "24e", 0.2613, 0, 0]], "relaxed_in": "r²SCAN+rVV10", "starting_structure": "a calculated one from the Open Quantum Materials Database"}, "values": {"electron_mass_mₑ": 4.1, "electron_density_of_states_mass_mₑ": 14, "effective_density_of_conduction_states_at_300_K_per_cm3": 1.3e+21, "conduction_bottom_at": "X", "distance_to_the_next_conduction_band_eV": 0.0, "hole_mass_mₑ": 2.3, "hole_density_of_states_mass_mₑ": 8.6, "effective_density_of_valence_states_at_300_K_per_cm3": 6.3e+20, "valence_top_at": "Γ", "distance_to_the_next_valence_band_eV": 0.0}, "ground_state": {"method": "r²SCAN+rVV10", "program": "dft", "energy_above_hull_meV_per_atom": 0, "magnetic_order": "none"}, "notes_on_the_results": {"notes": ["The conduction band comes within 0.02 eV of its bottom at Γ too.", "Three bands meet at the valence top, to within 5 meV.", "The remaining notes are on the crystal's structure and ground state.", "The crystal's relaxation began in space group C2/m with 10 atoms in the primitive cell, and ended within 0.03 Å of the higher symmetry of space group Fm-3m."], "on_the_method": {"known_error": "We have no test on bands as narrow as its electrons', whose masses depend strongly on the functional, and whose real carriers often hop as small polarons, while in our tests the holes' masses of nine semiconductors were 13% off HSE06's."}}, "run_times": {"this_property": ["r²SCAN+rVV10 single point with band energies, 3 runs (10 atoms, 3×3×3 k-mesh): from 7 s (bands at 1 k-point) to 14 s (bands at 32 k-points) on 4 vCPUs (Intel Xeon), summing to 33 s.", "r²SCAN+rVV10 single point with band energies, 4 runs (10 atoms, 3×3×3 k-mesh): from 8 s (bands at 177 k-points) to 14 s (bands at 320 k-points) on 16 vCPUs, summing to 48 s.", "BoltzTraP2, band interpolation and Boltzmann transport (10 atoms, 9 bands, 453 irreducible k-points): 21 s on 4 vCPUs (AMD EPYC).", "Together these used 16 vCPU-minutes."]}}